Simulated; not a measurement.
{"formula": "C5H10CuO6", "space_group": "P2_1", "property": "surface energy and band edges", "of": {"face": "(1 0 -1)", "termination": "H (out of H3O4), with H2O4 (out of H3O4) at 0.89 Å and H at 1.38 Å beneath it as cut"}, "method": {"name": "r²SCAN+rVV10 on a slab, with HSE06 for the band edges that are marked so", "program": "dft", "known_error": "Magnets with a gap are untested, and on ten faces of other crystals ionisation energies were on average 0.8 eV too low in r²SCAN and 0.4 eV off in HSE06, and up to 1.7 and 1.1 too low."}, "notes": ["The slab was started in the crystal's magnetic order, and no other was tried at the face.", "The band edges are the crystal's own, and leave out the face's states in the gap.", "Layers, chains or molecules can stay where the learned potential left them, with forces under the limit, so the outer atoms' moves are unsure.", "The moments are sizes, for each element's outermost atoms, however deep those lie. Each is within a sphere whose radius is about 0.4 of its atom's shortest bond, so a change in that bond at the face changes the value by that alone.", "The cut isn't flat, but goes round some atoms.", "The slab's atoms weren't shaken in DFT, so any distortion that orders the orbitals at the face may have been missed. In our tests with a U on six faces whose ions have a choice of orbitals, shaking lowered two surface energies, by 12 and 23%.", "The slab is bare and stoichiometric. A learned potential (PET-OMat) chose its cut and starting positions, from which r²SCAN+rVV10 relaxed it, with its middle held. A reconstruction may have been missed.", "The remaining notes are on the crystal's structure and ground state.", "r²SCAN binds monovalent Cu in oxides too weakly against divalent Cu and the metal, by about 0.1 eV for each Cu atom in our test against measurement. So it makes Cu₂O unstable against CuO and Cu, though the real one is stable.", "Without a U, the gap in r²SCAN+rVV10 of a compound with moments on an open d shell can be several times too narrow.", "r²SCAN+rVV10 can choose the wrong magnetic order, or give one to a crystal that really has none."], "caution": "Some of these results are doubtful; see the notes after them.", "structure": {"cell": {"a": 7.053, "b": 5.501, "c": 9.532, "beta": 102.99}, "sites": [["Cu", "2a", 0.2146, -0.0165, 0.3969], ["H", "2a", -0.0247, 0.6783, 0.9037], ["H", "2a", 0.0605, 0.6845, 0.1395], ["H", "2a", 0.2333, 0.162, 0.0828], ["H", "2a", 0.1947, 0.5189, 0.2498], ["H", "2a", 0.2255, 0.2055, 0.793], ["H", "2a", 0.2877, 0.22, 0.6239], ["H", "2a", 0.2642, 0.8301, 0.9391], ["H", "2a", 0.3661, 0.5638, 0.8824], ["H", "2a", 0.4745, 0.1983, 0.7818], ["H", "2a", 0.488, 0.3251, 0.0648], ["C", "2a", 0.1172, 0.7786, 0.6445], ["C", "2a", 0.3201, 0.8591, 0.7268], ["C", "2a", 0.3272, 0.1396, 0.7309], ["C", "2a", 0.3684, 0.7613, 0.8799], ["C", "2a", 0.4667, 0.7715, 0.6403], ["O", "2a", 0.0147, 0.6564, 0.7129], ["O", "2a", 0.0557, 0.8337, 0.5146], ["O", "2a", 0.1057, 0.2082, 0.028], ["O", "2a", 0.1657, 0.6875, 0.2263], ["O", "2a", 0.3825, 0.1619, 0.2916], ["O", "2a", 0.4387, 0.8138, 0.5077]], "relaxed_in": "r²SCAN+rVV10", "starting_structure": "a measured one from the Crystallography Open Database", "slab": {"atoms": 132, "thickness_A": 18.7, "surface_cell": {"a": 5.5, "b": 10.51, "gamma": 90.0}}}, "values": {"surface_energy_J_per_m2": 0.39, "ionisation_energy_eV": 5.83, "electron_affinity_eV": 4.06, "ionisation_energy_hse06_eV": 7.0, "electron_affinity_hse06_eV": 2.91, "gap_at_face_eV": 1.5, "empty_surface_states_below_conduction_bottom_eV": 0.27, "tensile_surface_stress_averaged_over_directions_N_per_m": 0.4, "outer_atoms_move_out_from_slab_middle_A": {"H": -0.13}, "moment_within_spheres_of_topmost_atoms_μB": {"Cu": 0.65}, "their_moment_within_spheres_in_the_crystal_μB": {"Cu": 0.69}}, "ground_state": {"method": "r²SCAN+rVV10", "program": "dft", "energy_above_hull_meV_per_atom": 119, "magnetic_order": "ferromagnetic", "kind_of_order_is_decided_in_this_method": false}, "notes_on_the_results": {"notes": ["Relaxing moves H atoms by up to 1.6 Å, so the values are of a face that has rearranged, and may no longer end as it was cut.", "The cut breaks 3.5 Cu–O (1.98 Å) bonds per nm², besides 3.5 H···O (1.90 Å) hydrogen bonds, for the two new faces together.", "Another cut of this face, which the learned potential puts about as low or lower, wasn't calculated to the end or failed a check.", "The remaining notes are on the crystal's structure and ground state.", "Its volume ends 5% smaller than in the measured structure from which it began. The calculation leaves out thermal and zero-point expansion.", "The magnetic order is undecided, since the lowest states are too close to rank with confidence."]}, "run_times": {"this_property": ["The learned potential PET-OMat, first guess at the structure, which DFT may not use (44 atoms): 39 s on 4 vCPUs (AMD EPYC).", "The learned potential PET-OMat, screening and relaxations of candidate slabs, 4 runs: from 6.2 min (at most 96 atoms, 1 face) to 21 min (at most 200 atoms, 8 faces) on 16 vCPUs (AMD EPYC), summing to 61 min.", "r²SCAN+rVV10 relaxation in a fixed cell, 9 runs (spin-polarised, cell with vacuum): from 75 s (88 atoms, 6 k-points, 9 steps) to 3.2 min (132 atoms, 6 k-points, 13 steps) on 16 vCPUs (Intel Xeon), summing to 19 min.", "r²SCAN+rVV10 single point, 15 runs (spin-polarised): from 18 s (44 atoms, 32 k-points) to 2.1 min (88 atoms, 12 k-points, cell with vacuum) on 16 vCPUs (Intel Xeon), summing to 16 min.", "r²SCAN+rVV10 single point with band energies, 5 runs (spin-polarised): from 17 s (44 atoms, 24 k-points, bands at 1 k-point) to 6.7 min (132 atoms, 12 k-points, bands at 18 k-points, cell with vacuum) on 16 vCPUs (Intel Xeon), summing to 17 min.", "HSE06 single point with band energies (44 atoms, 24 k-points, bands at 3 k-points, spin-polarised): 2.2 min on 16 vCPUs (Intel Xeon).", "HSE06 single point, 3 runs (88 atoms, 6 k-points, spin-polarised, cell with vacuum): 3.0 to 6.5 min each on 16 vCPUs (Intel Xeon), summing to 13 min.", "Together these used 34 vCPU-hours.", "These runs were for 5 cuts of its faces together."]}}